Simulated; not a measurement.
{"formula": "CaVP4O12", "space_group": "C2/c", "property": "band gap and magnetic moments under pressure", "method": {"name": "r²SCAN+U (U = 1 eV on V), from cells of slightly less and more volume with the shape and atoms relaxed, at 0 K", "program": "dft", "known_error": "In our tests of r²SCAN on nine mostly stiff crystals without moments, the gap's dE/d ln V was on average 1.0 eV from the measured one and its dE/dP 7 meV per GPa, though a soft crystal's error per GPa can be many times that, and those tests say nothing of a magnet's slopes."}, "notes": ["The remaining notes are on the crystal's structure and ground state.", "In our tests on oxides, the gap in r²SCAN with a U missed measured ones by 0.5 eV on average, and was about as often too wide as too narrow.", "r²SCAN+U can choose the wrong magnetic order, or give one to a crystal that really has none."], "caution": "The crystal's structure or ground state is in some doubt; see the notes after the results.", "structure": {"cell": {"a": 12.286, "b": 8.726, "c": 10.083, "beta": 118.83}, "sites": [["Ca", "4e", 0, 0.5491, 0.25], ["V", "4c", 0.25, 0.25, 0], ["P", "8f", 0.0045, 0.2214, 0.4721], ["P", "8f", 0.1908, 0.0034, 0.6947], ["O", "8f", 0.0379, 0.3607, 0.4178], ["O", "8f", 0.0534, 0.2394, 0.9265], ["O", "8f", 0.0841, 0.1164, 0.1703], ["O", "8f", 0.1256, 0.1168, 0.5534], ["O", "8f", 0.2119, 0.4198, 0.8276], ["O", "8f", 0.2311, 0.0834, 0.8393]], "relaxed_in": "r²SCAN+U (U = 1 eV on V)", "starting_structure": "a calculated one from the Materials Project"}, "values": {"gap_slope_with_pressure_meV_per_GPa": -44.2, "gap_slope_with_log_volume_eV": 2.23, "least_direct_gap_slope_with_log_volume_eV": 2.18, "log_moment_slope_with_log_volume": 0.0, "hydrostatic_bulk_modulus_GPa": 50.4}, "ground_state": {"method": "r²SCAN+U", "program": "dft", "energy_above_hull_meV_per_atom": 10, "band_gap_eV": 2.99, "magnetic_order": "ferromagnetic", "kind_of_order_is_decided_in_this_method": false}, "notes_on_the_results": {"notes": ["With 2% less and more volume (steps of 0.02 in ln V), and the shape and atoms relaxed, in the same magnetic order, the pressure changes by +1.03 and −0.99 GPa, which is a bulk modulus of 50.4 GPa. Each 1% of volume changes a by 0.46%, b by 0.11% and c by 0.42%, and the angles too.", "The r²SCAN+U gap changes by −43 meV when squeezed and by +47 meV when stretched, so dE/d ln V is 2.23 eV and dE/dP is −44.2 meV per GPa.", "The least direct gap changes by −42 meV when squeezed and by +46 meV when stretched, so its dE/d ln V is 2.18 eV and its dE/dP is −43.3 meV per GPa.", "The integral of the spin density's size, which is 0.17 μB per atom, changes by +0.01% when squeezed and by −0.01% when stretched, so d ln m/d ln V is 0.00. The net moment doesn't change.", "The remaining notes are on the crystal's structure and ground state.", "The magnetic order is undecided, since the lowest states are too close to rank with confidence.", "The gap depends on the order: in r²SCAN+U and on the same k-points, another state, with opposed spins and no net moment, has a gap that is 0.15 eV wider."]}, "run_times": {"this_property": ["r²SCAN+U relaxation in a fixed cell, 9 runs (36 atoms, 84 k-points, spin-polarised): from 44 s (2 steps) to 2.1 min (7 steps) on 16 vCPUs, summing to 13 min.", "r²SCAN+U single point with band energies, 3 runs (36 atoms, 84 k-points, bands at 51 k-points, spin-polarised): 62 to 71 s each on 16 vCPUs (AMD EPYC), summing to 3.3 min.", "Together these used 4.4 vCPU-hours."]}}